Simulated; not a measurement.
{"formula": "LaAg3F12", "space_group": "R-3c", "property": "electric field gradients and quadrupole couplings", "method": {"name": "r²SCAN", "program": "dft", "known_error": "In our tests on 74 crystals, 83 quadrupole couplings of various elements lay typically 10% from the measured ones, and within 25% four times in five, though small ones can be far off."}, "notes": ["The gradients are for atoms at rest. Vzz is the tensor's principal value of largest size. A coupling is the size of eQVzz/h, for the isotope's tabulated quadrupole moment Q (Stone, IAEA, INDC(NDS)-0833, 2021). A site's number counts its element's sites in the structure's order.", "The remaining notes are on the crystal's structure and ground state.", "In our tests on oxides and fluorides of Cu or Ag that is beyond divalent, the gap in r²SCAN was typically 45 to 65% narrower than HSE06's, which may itself be too wide."], "structure": {"cell": {"a": 10.047, "c": 14.808}, "sites": [["Ag", "18e", 0.3595, 0, 0.25], ["La", "6a", 0, 0, 0.25], ["F", "36f", 0.0446, 0.5191, 0.4211], ["F", "36f", 0.08, 0.1758, 0.5954]], "relaxed_in": "r²SCAN", "starting_structure": "a calculated one from the Alexandria database"}, "values": {"sites": {"Ag": {"Vzz_1e21_V_per_m2": -19.5, "asymmetry": 0.13}, "La": {"Vzz_1e21_V_per_m2": 14.1, "asymmetry": 0.0, "Vzz_axis": "along c", "isotope": "139La", "quadrupole_coupling_size_MHz": 70.1, "highest_NQR_line_MHz": 15.0}, "F1": {"Vzz_1e21_V_per_m2": 18.8, "asymmetry": 0.26}, "F2": {"Vzz_1e21_V_per_m2": 23.0, "asymmetry": 0.18}}}, "ground_state": {"method": "r²SCAN", "program": "dft", "energy_above_hull_meV_per_atom": 39, "magnetic_order": "none"}, "notes_on_the_results": {"notes": ["The remaining notes are on the crystal's structure and ground state.", "The crystal's relaxation began in space group R3c with 32 atoms in the primitive cell, and ended within 0.03 Å of the higher symmetry of space group R-3c."]}, "run_times": {"this_property": ["r²SCAN single point with electric field gradients (32 atoms, 108 k-points): 29 s on 16 vCPUs (Intel Xeon)."]}}